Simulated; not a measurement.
{"formula": "Ba2MgZn3Ga4", "space_group": "P-4m2", "property": "optical response and colour of a metal", "method": {"name": "r²SCAN", "program": "dft", "known_error": "In our tests on 21 metals, its reflectance near 633 nm missed the measured one by 4 percentage points in the median, but by 19 to 28 in copper, TiN and AuAl₂, and in an earlier test by 38 in VN."}, "notes": ["The spectrum is that of independent particles, without local fields or spin–orbit coupling. The free electrons' damping isn't calculated, but taken as 0.1 eV. The transitions between bands are smeared by 0.1 eV, and their lifetimes, which would smooth peaks and dips, are left out.", "A reflectance is a flat surface's at normal incidence, and the colour is that of its mirror reflection in daylight. They and ε are means over polarisations. The film is free-standing and has that mean ε, and the sunlight is AM1.5G. The sphere is far smaller than the wavelength, and a value for a range is a mean over photon energy. The dip is the lowest clear local minimum from 390 to 750 nm, and its place is only rough.", "The lowest plasmon is taken as the first energy at which ε₁ rises through zero with an ε₂ under 2, or under 5 if that zero is sharp. The strongest peak of energy loss can lie far higher. Over 8 eV ε₁ often grazes zero, so the plasmon can be many eV wide, and another zero could have counted. Its energy hasn't been tested against measurement."], "structure": {"cell": {"a": 4.529, "c": 11.131}, "sites": [["Ba", "2g", 0, 0.5, 0.2568], ["Mg", "1a", 0, 0, 0], ["Zn", "1b", 0.5, 0.5, 0], ["Zn", "2g", 0, 0.5, 0.6256], ["Ga", "1c", 0.5, 0.5, 0.5], ["Ga", "1d", 0, 0, 0.5], ["Ga", "2g", 0, 0.5, 0.8638]], "relaxed_in": "r²SCAN", "starting_structure": "a calculated one from the Alexandria database"}, "values": {"unscreened_plasma_energy_of_free_electrons_eV": 4.95, "least_unscreened_plasma_energy_over_polarisations_eV": 4.44, "polarisation_of_plasmon_and_onset": "across c", "lowest_plasmon_eV": 11.15, "interband_onset_eV": null, "reflectance_percent": {"450 nm": 54, "550 nm": 53, "633 nm": 48, "650 nm": 50}, "permittivity_at_633_nm": {"ε1": -0.06, "ε2": 15}, "dip_in_reflectance": {"wavelength_nm": 630, "reflectance_percent": 48}, "interband_ε2": {"0.5 eV": 40, "0.75 eV": 27, "1 eV": 27, "1.25 eV": 21, "1.5 eV": 17, "2 eV": 15, "3 eV": 12, "5 eV": 5.1}, "plasmonic_quality_−ε1/ε2_at_633_nm": 0.0, "colour_CIELAB": {"L*": 77, "a*": -1, "b*": -2, "C*": 2}, "sunlight_absorbed_by_an_opaque_piece_percent": 39, "daylight_through_a_10_nm_film_percent": 27, "width_of_hyperbolic_range_eV": 0.0, "absorption_of_a_small_sphere_in_water_um2_per_um3": {"400 to 700 nm": 17, "700 to 1350 nm": 6.8}, "mean_interband_ε2_from_800_to_2500_nm": 25}, "ground_state": {"method": "r²SCAN", "program": "dft", "energy_above_hull_meV_per_atom": 51, "magnetic_order": "none"}, "notes_on_the_results": {"notes": ["The free electrons' plasma energy is 4.95 eV (5.2 across c and 4.4 along c). The plasmon is given for light polarised across c, where the crystal conducts best. With the transitions between bands, the lowest plasmon lies at 11.15 eV, where that polarisation's ε₁ rises through zero and ε₂, with the free electrons' part, is 0.51.", "For light polarised across c, the ε₂ of the transitions between bands is already over 1 at 0.3 eV, the lowest energy that is looked at, so no onset is given. A clear window, in which it stays under 1 just above the plasmon, is looked for only where the plasmon lies under 5 eV.", "At 633 nm, by axis, ε is −0.82 + 16i across c and 1.5 + 13i along c. Depending on the polarisation, it reflects 51% across c and 44% along c, a contrast of 7 points.", "The absorption of a small sphere of it in water has no strong, clear peak between 0.5 and 5 eV, but rises to 105 μm² per μm³ by 5 eV. The sphere's plasmon needs ε₁ near −3.5 and a small ε₂.", "From 1.87 eV to 2.28 eV, ε₁ is negative for one polarisation and positive for another. But to count as hyperbolic it has to be larger in size than ε₂ in both, and no such range is 0.05 eV wide. Within that stretch it comes nearest at 2.13 eV, where ε is −1.7 + 19i across c and 1.4 + 15i along c."]}, "run_times": {"this_property": ["r²SCAN single point with independent-particle optics (10 atoms, 256 k-points, 128-point k-mesh for the optics, 136 bands, k·p interpolation between the k-points): 1.8 min on 4 vCPUs (AMD EPYC)."]}}